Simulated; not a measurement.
{"formula": "C16H12N8S2", "space_group": "P-1", "property": "band gap", "method": {"name": "HSE06, without phonons or spin–orbit coupling, but for the values that name the coupling", "program": "dft", "known_error": ""}, "notes": ["Coordinates of k are in the reciprocal axes of the conventional cell."], "values": {"band_gap_eV": 2.78, "gap_type": "indirect", "valence_top_at": "zone-boundary point k = (0.5, 0, 0)", "conduction_bottom_at": "zone-boundary point k = (0, 0.5, 0)", "least_direct_gap_eV": 2.82, "least_direct_gap_at": "zone-boundary point k = (0, 0.5, −0.5)", "band_gap_with_spin_orbit_eV": 2.78}, "structure": {"cell": {"a": 5.358, "b": 7.608, "c": 9.685, "alpha": 93.26, "beta": 93.48, "gamma": 103.29}, "sites": [["C", "2i", -0.0136, 0.0694, 0.2452], ["C", "2i", 0.1738, 0.8365, 0.5458], ["C", "2i", 0.2108, 0.9507, 0.666], ["C", "2i", 0.2074, 0.2048, 0.2771], ["C", "2i", 0.2262, 0.3174, 0.3988], ["C", "2i", 0.2802, 0.7262, 0.0414], ["C", "2i", 0.457, 0.4645, 0.4336], ["C", "2i", 0.4934, 0.4024, 0.7886], ["H", "2i", 0.0333, 1.0206, 0.8476], ["H", "2i", 0.1429, 0.7705, 0.9736], ["H", "2i", 0.209, 0.4136, 0.6441], ["H", "2i", 0.3199, 0.8493, 0.4716], ["H", "2i", 0.3882, 0.0529, 0.6893], ["H", "2i", 0.3606, 0.2242, 0.2075], ["N", "2i", 0.0374, 0.2941, 0.4865], ["N", "2i", 0.3452, 0.3244, 0.8821], ["N", "2i", 0.3971, 0.4747, 0.6771], ["N", "2i", 0.4777, 0.2506, 0.9785], ["S", "2i", 0.1872, 0.6088, 0.1842]], "relaxed_in": "r²SCAN+rVV10", "starting_structure": "a measured one from the Crystallography Open Database"}, "ground_state": {"method": "r²SCAN+rVV10", "program": "dft", "energy_above_hull_meV_per_atom": 275, "band_gap_eV": 2.1, "magnetic_order": "none"}, "notes_on_the_results": {"notes": ["Spin–orbit coupling doesn't change the gap in r²SCAN on this structure, and so is taken not to change HSE06's.", "The remaining notes are on the crystal's structure and ground state.", "Its volume ends 6% smaller than in the measured structure from which it began. The calculation leaves out thermal and zero-point expansion."]}, "run_times": {"this_property": ["HSE06 single point with band energies (38 atoms, 30 k-points, bands at 7 k-points): 20 s on 16 vCPUs (AMD EPYC).", "r²SCAN single point, 2 runs (38 atoms): 4 s (30 k-points) and 7 s (105 k-points) on 16 vCPUs (AMD EPYC).", "r²SCAN single point with band energies, 2 runs (38 atoms, 30 k-points): 9 s (bands at 67 k-points) and 10 s (bands at 114 k-points) on 16 vCPUs (AMD EPYC).", "r²SCAN+SOC single point with band energies (38 atoms, 30 k-points, with a search for the band edges over many further k-points): 23 s on 16 vCPUs (AMD EPYC).", "Together these used 19 vCPU-minutes.", "Of these, the runs added for a study of the band edges with spin–orbit coupling (methods run: r²SCAN, r²SCAN+SOC) used 14 vCPU-minutes.", "A calculation may also rest on runs that weren't added for it."]}}